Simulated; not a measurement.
{"formula": "Na2Ca3Cl8", "space_group": "C2/m", "property": "refractive index and optical absorption", "method": {"name": "r²SCAN+rVV10 by independent particles, moved to HSE06's gap, without excitons, local fields, phonons or spin–orbit coupling", "program": "dft", "known_error": "In our tests on 54 crystals with direct gaps over 1.2 eV, it missed the refractive index measured below the gap by 3% on average, while Abbe numbers were about a quarter too high, and absorption near the edge was often only half the measured."}, "notes": ["The onsets rest on HSE06's gap, which is too narrow in such halides, and leave out excitons, which lower a real edge and so take back part of that error. In our tests on five, that gap lay from 1.5 eV under the measured edge of absorption to 0.3 above it.", "The remaining notes are on the crystal's structure and ground state.", "The gap of a halide in r²SCAN+rVV10 is typically 25 to 35% too narrow, by our tests."], "structure": {"cell": {"a": 12.902, "b": 8.004, "c": 6.944, "beta": 96.79}, "sites": [["Na", "4i", 0.2881, 0, 0.9456], ["Ca", "2a", 0, 0, 0], ["Ca", "4h", 0, 0.2542, 0.5], ["Cl", "4i", 0.1135, 0, 0.3532], ["Cl", "4i", 0.3844, 0, 0.6274], ["Cl", "8j", 0.1233, 0.2306, 0.8511]], "relaxed_in": "r²SCAN+rVV10", "starting_structure": "a calculated one from the Alexandria database"}, "values": {"refractive_index_at_long_wavelengths": 1.62, "electronic_permittivity": 2.62, "refractive_index_at_589_nm": 1.64, "refractive_index_at_589_nm_by_polarisation": {"nearly perpendicular to the bc plane": 1.63, "at 7° from c": 1.64, "along b": 1.64}, "birefringence_at_long_wavelengths": 0.014, "birefringence_at_589_nm": 0.015, "abbe_number": 46, "onset_of_direct_absorption_at_1_per_μm_eV": 6.97, "onset_above_band_gap_eV": 0.11, "onset_of_direct_absorption_at_10_per_μm_eV": 7.26, "direct_absorption_at_589_nm_per_μm": 0, "efficiency_of_an_ideal_solar_cell_0.5_μm_thick_by_direct_absorption_percent": 0.0}, "ground_state": {"method": "r²SCAN+rVV10", "program": "dft", "energy_above_hull_meV_per_atom": 34, "magnetic_order": "none"}, "notes_on_the_results": {"notes": ["Every transition is moved up by 0.72 eV, which makes the least direct gap 6.87 eV, as in HSE06. That is also its band gap, to within 0.02 eV.", "The transition across r²SCAN+rVV10's least direct gap, at Γ, is allowed: its Kane energy 2|p|²/m is 2.19 eV, as a mean over polarisations.", "Some polarisation reaches 1 per μm at 6.88 eV, and at 7.11 eV all of them do, a spread of 0.23 eV. The first polarisation lies at 32° from a and the last along b, 90° apart.", "Up to 14 eV, the mean ε₂, smoothed by 0.1 eV, has peaks of 3.4 at 8.3 eV and 4.6 at 9.8 eV."]}, "run_times": {"this_property": ["HSE06 single point with band energies (13 atoms, 18 k-points, bands at 6 k-points): 12 s on 16 vCPUs (AMD EPYC).", "r²SCAN+rVV10 single point with independent-particle optics (13 atoms, 50 k-points, 136 bands, k·p interpolation between the k-points): 50 s on 4 vCPUs (AMD EPYC).", "r²SCAN+rVV10 single point with independent-particle optics (13 atoms, 50 k-points, 1 k-point for the optics, 55 empty bands): 23 s on 4 vCPUs (AMD EPYC).", "Together these used 8.1 vCPU-minutes."]}}